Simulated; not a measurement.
{"material": "amorphous Ge₂₄Ga₁₂Te₆₄", "family": "selector and phase-change alloys", "design": {"base": "Te", "second": "Ga", "second_percent": 12, "third": "Ge", "third_percent": 24, "fourth": null, "fourth_percent": 0}, "nominal_atomic_percent": {"Ga": 12.0, "Ge": 24.0, "Te": 64.0}, "method": "One cell of this glass, which learned potentials quenched from the melt and DFT then relaxed. One cell's values scatter about the glass's. The melts were cooled under a load, which was chosen to bring six trial glasses near their measured densities. So fast a quench leaves more disorder than a real glass has, and the composition may really crystallise or unmix. VASP then calculated the cells in r²SCAN+rVV10 at one k-point, without spin. A cell counts as relaxed if no force is over 0.15 eV/Å. A learned potential proposes how the ions follow a strain or a field, and directions in which it slides are pinned. That can leave one cell's modulus a fifth too high. The moduli are Voigt's averages, an upper bound. Neighbours are counted within 0.4 Å of the sum of their covalent radii but not across four-membered rings, and their means are over the atoms. The mean bond length averages each kind of bond's median. The formation energy is from the elements' crystals and molecules, whose runs had their own cutoff and k-meshes, with no correction. The electrons' responses are plain r²SCAN's. The spectrum is of independent electrons on a finer mesh, with the empty bands raised by HSE06's shift. Tauc's line is fitted where α is 100,000 to 400,000 per cm. The index is at 1550 nm, from that spectrum alone. The index leaves out the defects' absorption, below the Tauc gap or under 0.25 eV in r²SCAN. A nearly gapless cell's index can be a fifth from the others'.", "check_against_measurements": {"summary": "Against measurements on chalcogenide films and glasses, this method's mean error, and its root-mean-square error in a change, were: density 3% low and 4% (32 cases, and 1 with no value); Young's modulus 14% low and 20% (32 cases); index 7% high and 11% (18 cases); dielectric constant κ 4% high and 24% (8 cases, and 2 with no value); Tauc gap 22% low and 29% (27 cases). Over amorphous materials of all sorts, they were 1% high and 2% for 50 bond lengths, and 1% high and 13% for 53 coordination numbers. Between like materials the Tauc gap did no better than predicting no change. There were too few cases to judge dielectric constant κ. No formation energy or thermal conductivity was compared.", "properties": {"density": {"bar": "met", "least_change_taken_as_resolved": "10%"}, "Young's modulus": {"bar": "missed, with an error in a change of 20%, against a bar of 13% and 44% for predicting no change", "least_change_taken_as_resolved": "22%"}, "refractive index": {"bar": "missed, with an error in a change of 11%, against a bar of 3.5% and 22% for predicting no change", "least_change_taken_as_resolved": "13%"}, "mean bond length": {"bar": "missed, with an error in a change of 2.7% among films, against a bar of 2% and 22% for predicting no change", "least_change_taken_as_resolved": "4%"}, "mean coordination number": {"bar": "missed, with an error in a change of 13% (15% among films), against a bar of 10% and 69% for predicting no change", "least_change_taken_as_resolved": "17%"}}, "failed": {"Tauc gap, between like materials": "an error in a change of 29%, against a bar of 9% and 24% for predicting no change"}}, "atoms_in_the_cell": {"Ga": 12, "Ge": 24, "Te": 64}, "density_g_per_cm3": 5.426, "youngs_modulus_gpa": 25.875, "mean_coordination": 2.94, "mean_bond_length_angstrom": 2.693, "formation_energy_ev_per_atom": -0.052, "refractive_index": 4.06, "tauc_gap_ev": 0.797, "bulk_modulus_gpa": 18.991, "shear_modulus_gpa": 10.164, "hse06_gap_between_levels_at_gamma_ev": 0.257, "failures": ["It gave no response to a field. Its gap in r²SCAN is under 0.25 eV, which is too narrow for a finite field."], "structure_from_the_learned_potential": {"cubic_cell_side_angstrom": 14.733, "positions_angstrom": {"Ga": [[1.997, 12.877, 1.002], [8.744, 10.312, 0.024], [14.569, 10.565, 10.109], [11.882, 2.559, 2.471], [1.063, 12.62, 7.205], [2.346, 7.263, 10.648], [5.775, 6.124, 11.33], [7.839, 3.517, 13.681], [6.548, 11.88, 7.613], [1.323, 3.048, 12.416], [8.782, 11.927, 10.758], [0.863, 14.567, 10.144]], "Ge": [[9.122, 6.365, 6.335], [12.179, 11.119, 13.058], [14.005, 6.069, 9.676], [8.556, 10.831, 3.468], [11.983, 5.728, 8.424], [3.983, 0.771, 14.152], [12.19, 12.927, 11.402], [5.645, 7.285, 7.54], [1.039, 4.621, 3.873], [9.868, 14.309, 4.628], [5.553, 3.751, 5.189], [4.461, 10.484, 1.563], [3.256, 0.856, 5.644], [5.345, 13.463, 14.565], [9.558, 14.665, 2.112], [9.203, 5.898, 10.647], [10.882, 5.059, 5.134], [12.071, 6.224, 1.68], [5.252, 9.75, 10.338], [7.121, 0.619, 6.393], [9.67, 3.062, 7.361], [1.08, 8.338, 2.732], [4.339, 6.884, 3.594], [12.378, 10.095, 2.371]], "Te": [[7.572, 0.922, 13.629], [9.955, 14.141, 11.541], [13.013, 4.139, 6.637], [9.995, 6.546, 13.137], [7.336, 1.374, 1.876], [12.425, 12.143, 0.648], [8.861, 0.701, 8.284], [14.269, 0.013, 7.775], [0.06, 6.945, 5.021], [0.607, 4.213, 8.539], [4.964, 1.83, 7.41], [3.333, 9.243, 11.996], [13.445, 5.841, 12.249], [2.143, 2.452, 0.071], [2.046, 10.187, 0.575], [4.374, 12.999, 2.302], [14.069, 14.548, 12.287], [0.935, 1.859, 6.163], [2.552, 1.871, 10.404], [14.167, 9.6, 12.453], [1.942, 12.16, 9.698], [4.465, 9.466, 3.952], [13.904, 4.185, 1.827], [4.565, 9.999, 7.798], [2.751, 13.29, 13.266], [6.756, 6.043, 3.016], [7.331, 4.048, 11.171], [10.819, 11.73, 4.562], [14.433, 10.584, 6.303], [7.493, 8.02, 5.181], [5.509, 13.655, 9.24], [9.918, 4.344, 2.809], [9.85, 9.982, 12.348], [0.545, 0.115, 1.92], [2.545, 5.955, 1.942], [3.595, 6.105, 5.934], [12.137, 1.145, 4.668], [13.699, 13.495, 3.776], [0.529, 10.942, 3.696], [5.126, 1.394, 11.939], [7.492, 4.789, 7.606], [11.307, 0.979, 0.477], [7.252, 8.09, 10.375], [5.843, 4.312, 0.516], [9.843, 8.86, 1.862], [13.855, 8.143, 0.902], [8.926, 11.144, 8.298], [10.577, 7.835, 7.948], [6.171, 9.769, 14.422], [13.469, 2.841, 12.188], [10.82, 3.863, 9.822], [12.549, 11.857, 9.048], [4.673, 6.376, 13.691], [10.353, 3.941, 14.044], [7.992, 2.294, 4.619], [0.597, 8.229, 8.88], [6.752, 13.033, 5.263], [3.89, 2.12, 3.509], [1.545, 5.78, 12.771], [3.998, 5.66, 9.464], [6.143, 12.053, 11.402], [12.15, 7.282, 4.205], [8.226, 12.589, 1.208], [3.087, 13.028, 5.67]]}}, "structure_relaxed_by_dft": {"cubic_cell_side_angstrom": 14.871, "positions_angstrom": {"Ga": [[2.015, 12.959, 1.009], [8.812, 10.453, 0.024], [14.743, 10.684, 10.254], [12.047, 2.617, 2.428], [1.116, 12.73, 7.303], [2.443, 7.303, 10.719], [5.897, 6.192, 11.464], [7.916, 3.481, 13.858], [6.627, 12.005, 7.695], [1.331, 3.077, 12.516], [8.873, 12.038, 10.858], [0.918, 14.669, 10.302]], "Ge": [[9.123, 6.427, 6.361], [12.292, 11.323, 13.182], [14.184, 6.14, 9.744], [8.661, 10.95, 3.505], [12.14, 5.791, 8.475], [3.961, 0.742, 14.347], [12.304, 13.137, 11.51], [5.603, 7.265, 7.646], [0.963, 4.699, 3.908], [9.991, 14.469, 4.712], [5.615, 3.736, 5.211], [4.506, 10.59, 1.616], [3.297, 0.847, 5.717], [5.39, 13.547, 14.702], [9.651, 14.849, 2.171], [9.207, 5.843, 10.668], [10.919, 5.126, 5.174], [12.12, 6.322, 1.685], [5.395, 9.814, 10.43], [7.226, 0.606, 6.42], [9.708, 3.182, 7.371], [1.182, 8.456, 2.768], [4.354, 6.907, 3.669], [12.394, 10.156, 2.392]], "Te": [[7.599, 0.898, 13.76], [10.026, 14.31, 11.576], [13.076, 4.21, 6.593], [10.117, 6.555, 13.092], [7.358, 1.335, 1.916], [12.467, 12.252, 0.695], [9.025, 0.755, 8.28], [14.458, 14.86, 7.907], [14.807, 7.023, 5.072], [0.626, 4.28, 8.583], [5.074, 1.869, 7.428], [3.454, 9.262, 12.077], [13.603, 5.927, 12.333], [2.083, 2.44, 0.081], [2.114, 10.252, 0.603], [4.386, 13.12, 2.319], [14.222, 14.7, 12.439], [0.981, 1.839, 6.317], [2.598, 1.856, 10.527], [14.356, 9.859, 12.654], [1.999, 12.243, 9.8], [4.453, 9.512, 3.982], [14.028, 4.31, 1.792], [4.649, 10.098, 7.906], [2.772, 13.391, 13.412], [6.784, 6.124, 3.057], [7.365, 4.021, 11.329], [10.94, 11.86, 4.593], [14.66, 10.629, 6.402], [7.524, 8.112, 5.193], [5.604, 13.805, 9.327], [10.076, 4.385, 2.815], [9.954, 10.131, 12.494], [0.489, 0.063, 1.898], [2.55, 6.008, 1.991], [3.539, 6.147, 5.999], [12.292, 1.192, 4.64], [13.916, 13.668, 3.966], [0.235, 10.998, 3.721], [5.114, 1.367, 12.102], [7.49, 4.846, 7.659], [11.339, 1.04, 0.454], [7.399, 8.116, 10.376], [5.891, 4.323, 0.527], [9.838, 8.909, 1.859], [14.001, 8.241, 0.987], [9.018, 11.296, 8.376], [10.666, 7.847, 7.983], [6.193, 9.996, 14.532], [13.612, 2.885, 12.27], [10.906, 3.89, 9.81], [12.71, 11.987, 9.194], [4.822, 6.445, 13.854], [10.443, 3.989, 14.159], [8.056, 2.29, 4.603], [0.64, 8.325, 9.01], [6.894, 13.123, 5.296], [3.919, 2.063, 3.556], [1.581, 5.819, 12.843], [4.103, 5.656, 9.592], [6.235, 12.205, 11.481], [12.19, 7.398, 4.236], [8.326, 12.725, 1.254], [3.207, 13.153, 5.857]]}}, "run_times": ["melt and quench on a learned NEP in LAMMPS, and an anneal on PET-MAD-S 1.6, 6 runs (100 atoms): 1,118 to 1,281 s each on 4 vCPUs (AMD EPYC).", "r²SCAN+rVV10 relaxation in VASP, 6 runs (100 atoms): 511 to 1,181 s each on 16 vCPUs (AMD EPYC, Intel Xeon).", "r²SCAN response to a field in VASP, 3 runs (100 atoms): 2,483 to 3,277 s each on 16 vCPUs (AMD EPYC, Intel Xeon).", "r²SCAN+rVV10 force constants in VASP, 3 runs (100 atoms): 496 to 831 s each on 16 vCPUs (AMD EPYC, Intel Xeon).", "r²SCAN+rVV10 elastic constants in VASP, 6 runs (100 atoms): 1,024 to 1,673 s each on 16 vCPUs (AMD EPYC, Intel Xeon).", "HSE06 levels in VASP, 4 runs (100 atoms): 226 to 297 s each on 16 vCPUs (AMD EPYC, Intel Xeon).", "r²SCAN optical spectrum in VASP, 4 runs (100 atoms): 511 to 814 s each on 16 vCPUs (AMD EPYC, Intel Xeon).", "r²SCAN response to a field in VASP, with no result: 88 s on 16 vCPUs (AMD EPYC)."]}